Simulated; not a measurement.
{"formula": "Rb3CdNp2O9", "space_group": "P-3m1", "property": "magnetic ground state among collinear orders", "method": {"name": "r²SCAN", "program": "dft", "known_error": "On compounds of Ce, Yb and the actinides in our tests, it told rightly whether a magnet has a net moment or is an antiferromagnet in 29 of 41, and gave moments to 30 of 43 that have no magnetic order."}, "notes": ["The moments are spins alone, and a site's is that within a sphere whose radius is about 0.4 of its atom's shortest bond.", "A label such as O2 counts that element's sites, in the structure's order.", "The values with spin–orbit coupling rest on a further run, with no atom moved and the spins started along c. All the others leave it out. A small change in an actinide's spin doesn't show that the coupling matters little.", "A partly filled 5f shell has several states in r²SCAN, and a calculation can end in one that is up to 0.1 eV per atom above the lowest, with another gap and another ranking of the magnetic orders.", "The moments on neptunium are the spins alone, without the orbital moment, which opposes the spin and is usually as large or larger. The real moments on neptunium, and their order, may be quite different, or they may vanish.", "r²SCAN puts the filled 5f levels of neptunium too high and the empty ones too low, so the real gap may be much wider than r²SCAN's, as it was by 1.5 to 2 eV in our tests of three dioxides.", "With spin–orbit coupling a gap in r²SCAN is usually too narrow, so it needn't be nearer the real one than the gap without.", "The nearest spins form triangles, whose three spins can't all be opposed. So a non-collinear order, which this search leaves out, may be lower."], "caution": "Some of these results are doubtful; see the notes after them.", "values": {"magnetic_order": "antiferromagnetic", "kind_of_order_is_decided_in_this_method": true, "net_moment_μB_per_formula_unit": 0.0, "site_moments_μB": {"Np": [0.99, -0.99, 0.0], "O2": [0.05, -0.05, 0.0]}, "with_spin_orbit": {"sizes_of_spin_moments_μB": {"Np": {"from": 0.01, "to": 0.92}}}, "without_it_on_the_same_k_points": {"sizes_of_spin_moments_μB": {"Np": {"from": 0.01, "to": 0.99}}}, "list_of_orders": [{"order": "the ground state's order (spins opposed in 2/3 of the Np–Np pairs at 6.06 Å and all at 7.45 Å)", "energy_meV_per_magnetic_atom": -1.1}, {"order": "spins opposed in 2/3 of the Np–Np pairs at 6.06 Å and none at 7.45 Å", "energy_meV_per_magnetic_atom": -0.8}, {"order": "parallel spins", "energy_meV_per_magnetic_atom": 0}, {"order": "spins opposed in none of the Np–Np pairs at 6.06 Å and all at 7.45 Å", "energy_meV_per_magnetic_atom": 0.1}]}, "structure": {"cell": {"a": 6.062, "c": 7.452}, "sites": [["Rb", "1a", 0, 0, 0], ["Rb", "2d", "1/3", "2/3", 0.344], ["Cd", "1b", 0, 0, 0.5], ["Np", "2d", "1/3", "2/3", 0.8338], ["O", "3e", 0.5, 0, 0], ["O", "6i", 0.1788, 0.8212, 0.684]], "relaxed_in": "r²SCAN", "starting_structure": "a calculated one from the Alexandria database"}, "ground_state": {"method": "r²SCAN", "program": "dft", "energy_above_hull_meV_per_atom": 39}, "notes_on_the_results": {"notes": ["By their coarse meshes of k-points, the list's energies can be several meV off.", "Spins are opposed in 2/3 of the Np–Np pairs at 6.06 Å and in all at 7.45 Å. The spins form alternating (011) layers, 4.3 Å apart. With its spins parallel, the net moment is 1.00 μB per formula unit, which counts the spin outside the spheres too.", "This is the lowest state found from 20 collinear starts. The list's distances and energies, per magnetic atom, are from rougher runs with fewer k-points, on one structure close to the final one. With the two compared states relaxed and with the full k-points, this state lies 1.0 meV per magnetic atom below parallel spins. The atoms that count as magnetic here are half of the Np.", "The starting structure's symmetry leaves electrons in a partly filled degenerate level, so strains that split it were tried too, and led to this state. Parallel spins weren't found with the same distortion, so the small difference between the two may hold more than a coupling of the spins.", "Spin–orbit coupling, which the search of orders leaves out, splits an f shell's levels by itself, so the real crystal may gain nothing by distorting.", "A distortion to a lower symmetry shifts atoms by up to 0.05 Å, which is averaged out in the structure that is given. Before that averaging, half of Np has 6 O (3 at 1.96 and 3 at 2.09 Å) and half has 6 O (3 at 1.97 and 3 at 2.20 Å).", "The ground state's band edges weren't searched for again with spin–orbit coupling, so its gap with that may be too wide."]}}